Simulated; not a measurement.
{"property": "adsorption energy", "adsorbate": "SiMe3(OEt)", "adsorbate_name": "ethoxytrimethylsilane", "adsorbate_formula": "C5H14OSi", "surface": "α-cristobalite SiO₂(101) with 4.9 single silanols per nm²", "series": ["Adsorption of trimethylsilyl compounds, Me3SiX, on α-cristobalite SiO₂(101) with 4.9 single silanols per nm², changing the group X", "Adsorption of SiMe3(OEt) on hydroxylated crystalline oxides, changing the oxide", "Adsorption of SiMe3(OEt) on the metals, nitrides and oxides that meet in selective deposition, changing the surface"], "definition": "The energy of the slab with one adsorbate, less those of the relaxed clean slab and the free adsorbate, so that a negative one means binding. It has no zero-point, thermal or spin–orbit term.", "method": "Plane-wave PAW DFT, with a dipole correction and Gaussian smearing of 0.01 eV, extrapolated to none. r²SCAN+rVV10 relaxed the slabs at a cutoff of 570 eV with the Γ point. rev-vdW-DF2, RPBE-D3, HSE06-D3 and ωB97M-V are self-consistent single points on those structures, at 510 eV (570 for ωB97M-V). D3 is the dftd3 library's, with zero damping for RPBE and Becke–Johnson damping for HSE06. The free adsorbate is in a box, at Γ, relaxed from a conformer that the learned potential OrbMol chose. The DFT code's cutoffs are the middle of a smooth edge, and its single points have its search for lower electronic states. The slab's runs have no spin, and that with the adsorbate was tested for a magnetic state.", "slab": "The slab was cut from the bulk crystal, with two sheets of tetrahedra. Its lowest layers are held at the bulk's places, and their cut bonds are capped with H. Its top was annealed with the learned potential PET-MAD-S 1.6, and r²SCAN+rVV10 then chose among several forms. Its cell has 64 O, 32 Si and 16 H, and one adsorbate on one side, which is 0.61 per nm².", "search": "The learned potential PET-MAD with D3 and another learned potential proposed poses from 240 starts and 48 further moves. DFT took a few steps in 10 trials, and went on to relax 5. The search was for the whole molecule, and didn't look for its reactions, whose products may lie much lower. Starts were put in contact, so a barrier may lie between the gas and a structure here.", "known_errors": "Against 14 measured energies of small molecules on hydroxylated silica, r²SCAN+rVV10 failed our check. It missed them by 0.51 eV on average (95% of their mean), mostly binding too strongly, and changes between like cases by 0.30 eV (326%). The other methods' errors in the energies were 83% in rev-vdW-DF2, 78% in RPBE-D3, 101% in HSE06-D3 and 93% in ωB97M-V. All but one of those cases set a powder against the best site of a small patch of glass, which has deep hollows and strained Si. They leave out additions across a Si–O bond, by a rule made after the first results. On quartz, the one crystal, r²SCAN+rVV10's error was 5%. None of those adsorbates had Si. In 76 adsorptions of molecules on silicon and, less often, its oxide and nitride, mostly weak ones, the mean differences from our values corrected to CCSD(T) were 8% (0.05 eV) for r²SCAN+rVV10, 10% for rev-vdW-DF2, 12% for ωB97M-V, 15% for RPBE-D3 and 17% for HSE06-D3. In 70 random cases, two searches that were at least as thorough as this one differed by over 0.05 eV in five (by up to 1.2 eV, or about 50%), and in a sixth only one of them found a minimum with the molecule whole. So a lower structure is missed in a few per cent or more. In 25 cases, 1.3 to 2 times the area moved the energy by 0.02 eV on average (1%), and 0.19 at most. In 27 cases on nine crystalline faces, a slab half as thick again moved it by 0.01 eV on average (1%) and 0.08 at most, but on rutile TiO₂(110) the thickness moved it by up to 0.3 eV (12%).", "adsorption_energy_eV": {"r²SCAN+rVV10": -0.87, "rev-vdW-DF2": -0.82, "RPBE-D3": -0.83, "HSE06-D3": -0.93, "ωB97M-V": -0.88}, "agreement": "The 5 functionals agree on the sign. They span 0.11 eV, or 13% of r²SCAN+rVV10's value.", "log10_of_the_desorption_rate_per_s": {"about": "Only an estimate, which takes the binding energy for the barrier. Its prefactor of 1e16 per second is assumed, and could be off by two or three powers of ten. Each 0.1 eV of error in the energy is about another, and r²SCAN+rVV10 mostly binds too strongly, so the true rate is probably higher, and may lie outside the range. A reaction may come first.", "150 °C": {"r²SCAN+rVV10": 6, "range_over_the_functionals": [5, 6]}, "300 °C": {"r²SCAN+rVV10": 8, "range_over_the_functionals": [8, 9]}}, "in_r²SCAN+rVV10": {"geometry": {"about": "A bond here is a distance within 0.4 Å of the sum of two covalent radii, or 0.3 Å with H.", "binding": "No atom of it is within bonding distance of the surface. It accepts 1 hydrogen bond.", "hydrogen_bonds_ang": [{"surface O–H···O": 1.61}], "height_of_its_lowest_C_over_the_outermost_O_ang": 1.39, "its_most_changed_bonds_free_and_adsorbed_ang": {"Si–O": [[1.654, 1.676]], "C–O": [[1.419, 1.438]], "Si–C": [[1.868, 1.857], [1.868, 1.863], [1.858, 1.859]]}, "largest_move_in_the_slab_but_for_H_ang": {"O": 0.29}, "shortest_distance_to_its_periodic_images_ang": 6.65}, "parts_of_the_energy_eV": {"straining_the_slab": 0.11, "straining_the_adsorbate": 0.03, "joining_the_two_in_those_shapes": -1.01}, "rVV10's_term_within_the_whole_eV": -0.35, "bader_charges_e": {"net_on_the_adsorbate's_atoms": 0.06, "at_its_closest_bonds_before_and_after": {"surface H (which had bonds to 1 O)": [0.62, 0.66], "adsorbate O (which had bonds to 1 C and 1 Si)": [-1.42, -1.41]}}, "dipole_of_the_free_adsorbate_debye": 0.93, "shift_of_the_vacuum_level_on_adsorption_eV": -0.4, "other_relaxed_structures": [{"binding": "No atom of it is within bonding distance of the surface, and it has no ordinary hydrogen bond.", "energy_from_the_same_zero_eV": -0.43}], "structure": {"about": "In Å, from the slab's nearest atom, with z along the outward normal.", "cell_ang": [[12.857, 0.0, 0.0], [-2.052, 12.692, 0.0], [0.0, 0.0, 32.0]], "adsorbate": ["Si -1.72 -1.23 1.85", "C -2.60 0.35 1.45", "H -3.66 0.29 1.74", "H -2.16 1.20 1.97", "H -2.57 0.56 0.38", "C -1.63 -1.55 3.68", "H -1.19 -0.70 4.21", "H -1.03 -2.44 3.91", "H -2.63 -1.72 4.09", "C -2.46 -2.69 0.96", "H -2.48 -2.51 -0.12", "H -1.91 -3.61 1.14", "H -3.49 -2.85 1.29", "C 2.00 -1.41 2.26", "C 0.90 -1.94 1.38", "O -0.16 -0.97 1.27", "H 2.37 -0.46 1.87", "H 1.65 -1.24 3.28", "H 2.83 -2.11 2.28", "H 1.26 -2.14 0.37", "H 0.50 -2.88 1.77"], "nearest_atoms_of_the_slab": ["H 0.00 0.00 0.00", "H 3.52 -0.38 -0.37", "O 0.08 0.52 -0.85", "H -5.41 -3.56 -0.35", "O 0.76 -1.69 -2.24", "O -1.95 -5.84 -0.43", "O -2.96 -4.24 -2.20", "O -4.08 -0.91 -1.75", "O 3.69 0.56 -0.37", "O -5.71 -2.65 -0.44", "O -2.93 1.43 -2.31", "O 3.88 -2.78 -0.74", "H -2.58 3.48 -0.42", "O -0.38 -4.07 -1.75", "O -1.59 -0.76 -2.57", "Si -3.06 -0.12 -2.73", "Si -1.63 -5.09 -1.85", "Si 0.66 -3.25 -2.68", "O -3.48 3.53 -0.76", "H 4.79 -2.74 -0.41", "O 2.14 -3.85 -2.44", "Si -5.36 -1.91 -1.85", "Si -0.07 -0.30 -2.23", "H 0.03 2.73 -0.39", "H -1.65 -6.75 -0.35", "Si -3.73 2.83 -2.21", "H -4.29 -5.99 -0.43", "Si 3.69 -3.49 -2.20"]}}, "orbital_levels_from_the_vacuum_eV": {"about": "A thin slab's edges differ from a thick crystal's, and may be those of either face. An empty level within 1.2 eV of the vacuum is left out.", "r²SCAN+rVV10": {"clean_slab_over_the_whole_zone": {"highest_filled": -8.31, "lowest_empty": -1.59}, "free_adsorbate": {"highest_filled": -6.39}, "with_the_adsorbate_on_the_mesh": {"highest_filled": -6.88, "shares_of_those_on_the_adsorbate": [0.96]}}, "HSE06": {"clean_slab_over_the_whole_zone": {"highest_filled": -9.17, "lowest_empty": -1.4}, "free_adsorbate": {"highest_filled": -7.18}, "with_the_adsorbate_on_the_mesh": {"highest_filled": -7.6, "shares_of_those_on_the_adsorbate": [0.97]}}}, "runs_below": "They are those on the slab with its adsorbate, and any that ran out of memory. The references' had like inputs, and are left out with their warnings. The first steps were stopped after six on purpose, which the DFT code can call a failure.", "run_times": ["run in the DFT code that needed more memory, 4 runs: 29 to 133 s each on 8 vCPUs (AMD EPYC).", "relaxations with a learned potential, and not DFT (133 atoms): 40 s on one shared H100.", "search for poses with the learned potential PET-MAD-S 1.6.0 and D3 (133 atoms): 1,569 s on 16 vCPUs (AMD EPYC).", "r²SCAN+rVV10 first steps from several poses in the DFT code, 3 runs (133 atoms): 219 to 523 s each on 8 vCPUs (AMD EPYC).", "r²SCAN+rVV10 relaxation, 5 runs (133 atoms): 57 to 415 s each on 8 vCPUs (AMD EPYC).", "r²SCAN+rVV10 single point, 3 runs (133 atoms): 79 to 112 s each on 16 vCPUs (AMD EPYC).", "rev-vdW-DF2 and RPBE single points (133 atoms): 62 s on 8 vCPUs (AMD EPYC).", "HSE06 single point (133 atoms): 14 s on one H200.", "ωB97M-V single point (133 atoms): 23 s on one H200."]}